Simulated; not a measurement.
{"formula": "Hf6PdSn2", "space_group": "P-62m", "property": "optical response and colour of a metal", "method": {"name": "r²SCAN", "program": "dft", "known_error": "In our tests on 21 metals, its reflectance near 633 nm missed the measured one by 4 percentage points in the median, but by 19 to 28 in copper, TiN and AuAl₂, and in an earlier test by 38 in VN."}, "notes": ["The spectrum is that of independent particles, without local fields or spin–orbit coupling. The free electrons' damping isn't calculated, but taken as 0.1 eV. The transitions between bands are smeared by 0.1 eV, and their lifetimes, which would smooth peaks and dips, are left out.", "A reflectance is a flat surface's at normal incidence, and the colour is that of its mirror reflection in daylight. They and ε are means over polarisations. The film is free-standing and has that mean ε, and the sunlight is AM1.5G. The sphere is far smaller than the wavelength, and a value for a range is a mean over photon energy.", "The lowest plasmon is taken as the first energy at which ε₁ rises through zero with an ε₂ under 2, or under 5 if that zero is sharp. The strongest peak of energy loss can lie far higher. Over 8 eV ε₁ often grazes zero, so the plasmon can be many eV wide, and another zero could have counted. Its energy hasn't been tested against measurement."], "caution": "Some of these results are doubtful; see the notes after them.", "values": {"unscreened_plasma_energy_of_free_electrons_eV": 4.08, "least_unscreened_plasma_energy_over_polarisations_eV": 1.94, "polarisation_of_plasmon_and_onset": "along c", "lowest_plasmon_eV": 15.89, "interband_onset_eV": null, "reflectance_percent": {"450 nm": 48, "550 nm": 52, "633 nm": 56, "650 nm": 57}, "permittivity_at_633_nm": {"ε1": -1.1, "ε2": 21}, "interband_ε2": {"0.5 eV": 46, "0.75 eV": 26, "1 eV": 21, "1.25 eV": 19, "1.5 eV": 26, "2 eV": 20, "3 eV": 12, "5 eV": 9.5}, "plasmonic_quality_−ε1/ε2_at_633_nm": 0.05, "colour_CIELAB": {"L*": 78, "a*": 1, "b*": 4, "C*": 4}, "sunlight_absorbed_by_an_opaque_piece_percent": 44, "daylight_through_a_10_nm_film_percent": 24, "width_of_hyperbolic_range_eV": 0.0, "absorption_of_a_small_sphere_in_water_um2_per_um3": {"400 to 700 nm": 16, "700 to 1350 nm": 4.8}, "mean_interband_ε2_from_800_to_2500_nm": 25}, "structure": {"cell": {"a": 7.94, "c": 3.495}, "sites": [["Hf", "3f", 0.398, 0, 0], ["Hf", "3g", 0.7444, 0, 0.5], ["Pd", "1a", 0, 0, 0], ["Sn", "2d", "1/3", "2/3", 0.5]], "relaxed_in": "r²SCAN", "starting_structure": "a calculated one from the Alexandria database"}, "ground_state": {"method": "r²SCAN", "program": "dft", "energy_above_hull_meV_per_atom": 0, "magnetic_order": "none"}, "notes_on_the_results": {"notes": ["The free electrons' plasma energy is 4.08 eV (1.9 across c and 6.5 along c). The plasmon is given for light polarised along c, where the crystal conducts best. That polarisation's ε₁ first rises through zero at 3.41 eV, but with an ε₂ of 6.2 that is too damped to count as a plasmon. The lowest zero that is sharp, or has little loss, is the plasmon at 15.89 eV.", "Up to 8 eV, the mean ε₂ of the transitions between bands has a local peak of 27 at 1.6 eV. For light polarised along c, the ε₂ of the transitions between bands is already over 1 at 0.3 eV, the lowest energy that is looked at, so no onset is given. A clear window, in which it stays under 1 just above the plasmon, is looked for only where the plasmon lies under 5 eV.", "At 633 nm, by axis, ε is 0.45 + 22i across c and −4.1 + 20i along c. Depending on the polarisation, it reflects 55% across c and 58% along c, a contrast of 4 points by the unrounded values.", "The absorption of a small sphere of it in water has no strong, clear peak between 0.5 and 5 eV, but rises to 46 μm² per μm³ by 5 eV. The sphere's plasmon needs ε₁ near −3.5 and a small ε₂.", "From 0.54 eV to 3.40 eV, ε₁ is negative for one polarisation and positive for another, and that is the widest of several such stretches. But to count as hyperbolic it has to be larger in size than ε₂ in both, and no such range is 0.05 eV wide. Within that stretch it comes nearest at 1.21 eV, where ε is 17 + 22i across c and −12 + 15i along c.", "Its free electrons move almost only along one direction. Such a metal often opens a gap by a Peierls distortion, which needs a larger cell or less symmetry than the relaxation allows."]}, "run_times": {"this_property": ["r²SCAN single point with independent-particle optics (9 atoms, 468 k-points, 194 bands, k·p interpolation between the k-points): 2.7 min on 4 vCPUs (AMD EPYC)."]}}